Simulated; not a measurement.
{"formula": "MoPt6Cu", "space_group": "P4/mmm", "property": "electric field gradients and quadrupole couplings", "method": {"name": "r²SCAN", "program": "dft", "known_error": "These runs use's own PAW data, which differ from the ground state's."}, "notes": ["The gradients are for atoms at rest. Vzz is the tensor's principal value of largest size. A coupling is the size of eQVzz/h, for the isotope's tabulated quadrupole moment Q (Stone, IAEA, INDC(NDS)-0833, 2021). A site's number counts its element's sites in the structure's order.", "Spin–orbit coupling is left out, which can move the gradients at and beside Pt. In our tests it moved some heavy elements' by next to nothing, and Bi's in Bi₂Se₃ by over half."], "caution": "Some of these results are doubtful; see the notes after them.", "structure": {"cell": {"a": 5.532, "c": 3.872}, "sites": [["Mo", "1a", 0, 0, 0], ["Pt", "2f", 0, 0.5, 0], ["Pt", "4k", 0.2468, 0.2468, 0.5], ["Cu", "1c", 0.5, 0.5, 0]], "relaxed_in": "r²SCAN", "starting_structure": "a guess, made by putting other elements into another crystal's structure, and relaxing or resizing it with learned potentials"}, "values": {"sites": {"Mo": {"Vzz_1e21_V_per_m2": -1.59, "asymmetry": 0.0, "isotope": "95Mo", "quadrupole_coupling_size_MHz": 0.846, "highest_NQR_line_MHz": 0.254}, "Pt1": {"Vzz_1e21_V_per_m2": 7.02, "asymmetry": 0.07, "Vzz_axis": "at right angles to c (towards a neighbouring Mo)"}, "Pt2": {"Vzz_1e21_V_per_m2": -7.98, "asymmetry": 0.37, "Vzz_axis": "at right angles to c"}, "Cu": {"Vzz_1e21_V_per_m2": 0.58, "asymmetry": 0.0, "isotope": "63Cu", "quadrupole_coupling_size_MHz": 3.08, "highest_NQR_line_MHz": 1.54}}}, "ground_state": {"method": "r²SCAN", "program": "dft", "energy_above_hull_meV_per_atom": 0, "magnetic_order": "none"}, "notes_on_the_results": {"notes": ["By Löwdin's projections in the DFT code, Pt1's d orbitals hold 8.96 electrons, and dxy + dx²−y² − (dxz + dyz)/2 − dz² is +0.15, with z along the axis of Vzz; Pt2's d orbitals hold 8.93 electrons, and dxy + dx²−y² − (dxz + dyz)/2 − dz² is −0.01, with z along the axis of Vzz. These counts move charge from anions to cations, so they compare only between sites with like neighbours, and to about 0.03 electron. A positive imbalance makes Vzz more positive, but uneven p orbitals, which aren't counted, often outweigh it.", "The gradient at Pt1 and Pt2 is what is left of large parts that cancel.", "At Mo and Cu, a coarser mesh of k-points may change the gradient by up to a quarter, or by 0.04 × 10²¹ V/m² where it is small.", "We haven't compared a gradient at Pt1 and Pt2 with measurement, so the known error doesn't cover it.", "The remaining notes are on the crystal's structure and ground state.", "Learned potentials relaxed some other structures of this formula and put them higher, and DFT didn't calculate them, so one may still be lower."]}, "run_times": {"this_property": ["r²SCAN single point with electric field gradients (8 atoms, 3,328 k-points): 84 s on 4 vCPUs (Intel Xeon).", "r²SCAN single point with electric field gradients on a coarser k-mesh as a check (8 atoms, 1,536 k-points): 54 s on 4 vCPUs (Intel Xeon).", "r²SCAN single point (8 atoms, 784 k-points): 23 s on 4 vCPUs (AMD EPYC).", "Together these used 11 vCPU-minutes."]}}